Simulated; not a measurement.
{"formula": "Cs6K3AlSb4", "space_group": "P6_3/mmc", "property": "band gap", "method": {"name": "HSE06, without phonons or spin–orbit coupling, but for the values that name the coupling", "program": "dft", "known_error": "In our tests on 150 semiconductors to which it gave 1 to 4 eV, HSE06 missed the measured gap by 0.3 eV on average, and was up to about 1 eV too narrow in ionic ones."}, "notes": ["The change that spin–orbit coupling makes to the gap is from HSE06 made self-consistent with it.", "In our tests on 16 gaps under 4 eV, HSE06 with the coupling was 0.2 eV narrower than measured on average, and it can be 1 eV narrower in an ionic crystal."], "structure": {"cell": {"a": 10.948, "c": 11.463}, "sites": [["Cs", "12k", 0.2094, 0.4188, 0.5426], ["K", "6h", 0.1193, 0.2386, 0.25], ["Al", "2c", "1/3", "2/3", 0.25], ["Sb", "2a", 0, 0, 0], ["Sb", "6h", 0.4731, 0.9462, 0.25]], "relaxed_in": "r²SCAN+rVV10", "starting_structure": "a measured one from the Crystallography Open Database"}, "values": {"band_gap_eV": 1.42, "gap_type": "direct", "valence_top_at": "Γ", "conduction_bottom_at": "Γ", "least_direct_gap_eV": 1.42, "band_gap_with_spin_orbit_eV": 1.36, "least_direct_gap_with_spin_orbit_eV": 1.36}, "ground_state": {"method": "r²SCAN+rVV10", "program": "dft", "energy_above_hull_meV_per_atom": 0, "band_gap_eV": 1.12, "band_gap_with_spin_orbit_eV": 1.08, "magnetic_order": "none"}, "run_times": {"this_property": ["HSE06 single point with band energies (28 atoms, 2×2×2 k-mesh, bands at 2 k-points): 29 s on 32 vCPUs (AMD EPYC).", "HSE06 single point (28 atoms, 2×2×2 k-mesh): 20 s on 32 vCPUs (AMD EPYC).", "HSE06+SOC single point (28 atoms, 2×2×2 k-mesh): 93 s on 32 vCPUs (AMD EPYC).", "Together these used 76 vCPU-minutes."]}}